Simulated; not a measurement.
{"formula": "RbCrP2Se7", "space_group": "C2", "property": "magnetic ground state among collinear orders", "method": {"name": "r²SCAN+rVV10", "program": "dft", "known_error": "On insulators without a U in our tests, it told rightly whether a magnet has a net moment or is an antiferromagnet in 124 of 135, missed measured ordered moments by 0.4 μB on average, and gave an order to 9 of 22 that really have none. Its competing phases and elements may have used any of our builds. Put on one zero, their energies agreed within 0.13 meV per atom in nine of ten, but about one magnetic run in fifty ended in another state."}, "notes": ["The moments are spins alone, and a site's is that within a sphere whose radius is about 0.4 of its atom's shortest bond.", "Without a U, the gap in r²SCAN+rVV10 of a compound with moments on an open d shell can be several times too narrow."], "caution": "Some of these results are doubtful; see the notes after them.", "structure": {"cell": {"a": 9.077, "b": 10.104, "c": 6.674, "beta": 97.85}, "sites": [["Rb", "2a", 0, 0, 0], ["Cr", "2b", 0, 0.5875, 0.5], ["P", "4c", 0.2021, 0.2398, 0.5774], ["Se", "2b", 0, 0.1027, 0.5], ["Se", "4c", 0.1453, 0.4181, 0.7333], ["Se", "4c", 0.1558, 0.6111, 0.2146], ["Se", "4c", 0.1786, 0.7582, 0.6843]], "relaxed_in": "r²SCAN+rVV10", "starting_structure": "a calculated one from the Open Quantum Materials Database"}, "values": {"magnetic_order": "antiferromagnetic", "kind_of_order_is_decided_in_this_method": true, "net_moment_μB_per_formula_unit": 0.0, "site_moments_μB": {"Cr": [2.85, -2.85]}, "list_of_orders": [{"order": "the ground state's order (spins opposed in none of the Cr–Cr pairs at 6.67 Å and all at 6.79 Å)", "energy_meV_per_magnetic_atom": -5.7}, {"order": "spins opposed in all of the Cr–Cr pairs at 6.67 Å and all at 6.79 Å", "energy_meV_per_magnetic_atom": -5.4}, {"order": "spins opposed in none of the Cr–Cr pairs at 6.67 Å and half at 6.79 Å", "energy_meV_per_magnetic_atom": -4.9}, {"order": "spins opposed in all of the Cr–Cr pairs at 6.67 Å and half at 6.79 Å", "energy_meV_per_magnetic_atom": -4.0}, {"order": "parallel spins", "energy_meV_per_magnetic_atom": 0}]}, "ground_state": {"method": "r²SCAN+rVV10", "program": "dft", "energy_above_hull_meV_per_atom": 0}, "notes_on_the_results": {"notes": ["By their coarse meshes of k-points, the list's energies can be several meV off.", "Spins are parallel out to 6.67 Å, and opposed in all of the Cr–Cr pairs at 6.79 Å and in 2/3 at 9.08 Å. The spins form alternating (010) layers, 5.1 Å apart. With its spins parallel, the net moment is 3.00 μB per formula unit, which counts the spin outside the spheres too.", "This is the lowest state found from seven collinear starts. The list's distances and energies, per Cr, are from rougher runs with fewer k-points, on the structure relaxed from parallel spins. With the full k-points, and relaxed only where that promised a gain, this state lies 5.8 meV per Cr below parallel spins. Relaxing this order promised next to no gain, so its structure is the one to which the parallel start relaxed. The list leaves out further states, from +0.7 up."]}}